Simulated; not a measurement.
{"formula": "AgGaSe2", "space_group": "I-42d", "property": "point defect", "of": {"defect": "Se on Ga's site"}, "method": {"name": "r²SCAN supercell at one k-point, searched from several starting structures in PBEsol, corrected for its size, and set against HSE06's band edges", "program": "VASP 6.6.1, with our DFT code for the band edges and the permittivity, and pydefect 0.10.1 for the correction", "known_error": "This sort of defect wasn't checked systematically, but donors' levels deeper than 0.1 eV were 0.4 eV from measured ones on average, and anion vacancies' 0.6 eV; formation energies were 0.5 eV off for Schottky and Frenkel pairs, nearly all in halides, and a like calculation of neutral oxygen vacancies was 0.8 eV off."}, "notes": ["Only the nearest neighbours are listed, so longer bonds may be left out.", "The remaining notes are on the crystal's structure and ground state.", "r²SCAN puts Cu's and Ag's filled d levels too high, so such a compound's gap is typically 0.6 to 1.1 eV too narrow, and can close."], "caution": "Some of these results are doubtful; see the notes after them.", "structure": {"cell": {"a": 6.016, "c": 10.995}, "sites": [["Ag", "4a", 0, 0, 0], ["Ga", "4b", 0, 0, 0.5], ["Se", "8d", 0.2823, 0.25, 0.125]], "relaxed_in": "r²SCAN", "starting_structure": "a measured one from the Crystallography Open Database"}, "values": {"host_band_gap_eV": 1.4, "stable_charges": [1, 0, -1], "transition_levels": [{"charges": "+1/0", "above_valence_band_eV": 0.49, "below_conduction_band_eV": 0.9}, {"charges": "0/-1", "above_valence_band_eV": 0.8, "below_conduction_band_eV": 0.6}], "formation_energy_with_fermi_level_at_valence_band_top_eV": {"+1": 1.12, "0": 1.62, "-1": 2.42}, "formation_energy_with_fermi_level_in_mid_gap_eV": 1.62, "growth_for_these_energies": {"favours_the_defect": "most", "chemical_potentials_from_elements_at_0_K_eV": {"Se": 0.0, "Ga": -1.9}, "in_equilibrium_with": ["elemental Se", "solid AgSe₂ (structure by analogy)"]}, "opposite_growth": {"chemical_potentials_from_elements_at_0_K_eV": {"Se": -0.78, "Ga": -0.6}, "in_equilibrium_with": ["elemental Ag", "solid GaSe from the Materials Project"], "adds_to_formation_energy_eV": 2.08}, "unpaired_electrons": {"+1": 0, "0": 1, "-1": 0}, "capture_of_a_carrier": {"charge_before": -1, "captures": "hole", "zero_phonon_line_eV": 0.8, "relaxation_energy_eV": 0.24, "mean_phonon_energy_meV": 14, "huang_rhys_factor": null, "classical_barrier_to_nonradiative_capture_eV": 0.32, "emission_peak_if_radiative_eV": 0.56, "emission_width_at_300_K_eV": 0.27}}, "ground_state": {"method": "r²SCAN", "program": "our DFT code", "energy_above_hull_meV_per_atom": 0, "magnetic_order": "none"}, "notes_on_the_results": {"notes": ["Charges from +3 to −1 were calculated, in a supercell of 48 atoms whose images lie 11.0 Å apart. There, at one mean-value k-point, away from Γ, VASP relaxed 17 defect structures with PBEsol, and then, with r²SCAN, the best at each charge that the defect held. A relaxation stops, often at its first step in the second functional, once it is predicted to gain under 4 meV more in the first or 8 meV in the second, and that gain is counted. One that runs out of steps may have up to 50 meV left. The size correction (after Kumagai and Oba) uses a static permittivity of 10.6.", "Aligned by the mean electrostatic potential, HSE06's valence-band top lies 0.36 eV below r²SCAN's, and its conduction-band bottom 0.23 eV above r²SCAN's, whose gap is 0.81 eV with the supercell's settings. Unless it is said below, a deep level stays put while those edges move, so its depth changes by that edge's shift.", "At a charge of +1, it has 4 Se at 2.55 to 2.58 Å, where Ga had 4 Se at 2.42 Å. At a charge of 0, with one unpaired electron and 68% of the atoms' spin on two Se, it has 4 Se at 2.51 to 3.06 Å, where Ga had 4 Se at 2.42 Å, and lies 0.7 Å off the site. At a charge of −1, it has 3 Se at 2.49 to 2.63 Å, where Ga had 4 Se at 2.42 Å, and lies 1.0 Å off the site.", "At a charge of −1 the defect can capture a hole from the valence-band top, which frees 0.80 eV. The atoms then move, by 16.7 amu^½ Å in mass-weighted distance, and give 0.24 eV to phonons, so the emission peaks at 0.56 eV. Of that relaxation, 0.06 eV is the correction for the cell's size, mostly for the ions' polarisation beyond it. The motion and its forces are only those within the cell. By the forces that set off that motion, the phonons' mean energy is 14 meV, and so the Huang–Rhys factor is 17. That makes the band 0.14 eV wide at half its height in the cold, and 0.27 eV at 300 K. The two states' parabolas cross 0.32 eV up, which is the classical barrier to capture without light. Any error in HSE06's gap passes into these energies. Stiff modes rule the phonons' mean energy, and far softer ones the atoms' motion, so that Huang–Rhys factor can't be trusted. In our tests in GaN, this method's emission peaks were 0.15 to 0.9 eV too low."]}, "run_times": {"this_property": ["Our DFT code, r²SCAN single point (8 atoms, 75 k-points): 5 s on 4 vCPUs (Intel Xeon 6975P-C).", "Our DFT code, HSE06 single point with band energies (8 atoms, 75 k-points, bands at 2 k-points): 47 s on 16 vCPUs (AMD EPYC).", "Our DFT code, r²SCAN single point with band energies (8 atoms, 5×5×5 k-mesh, bands at 4 k-points): 12 s on 4 vCPUs (AMD EPYC).", "Our DFT code, r²SCAN DFPT Γ-point phonons, permittivity and Born charges with their ground state (8 atoms, 5×5×5 k-mesh, 5×5×5 k-mesh for the density and further k-points of its own for the field's response): 45 s on 16 vCPUs (AMD EPYC).", "pydefect, finite-size charge corrections, 17 runs: 2 to 3 s each on 4 vCPUs (AMD EPYC), summing to 36 s.", "Its runs, timed or not, include those on the perfect crystal, and any on an element, but not those behind its hull of competing phases."]}}